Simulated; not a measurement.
{"formula": "Cu4AuGa2", "space_group": "Immm", "property": "Mössbauer parameters", "of": {"nucleus": "197Au"}, "method": {"name": "r²SCAN", "program": "dft", "known_error": "Those of linear gold(I) were 11 to 38% too small, and those of square-planar gold(III) up to 1.9 mm/s off, most of all where the measured one is near zero."}, "notes": ["Spin–orbit coupling is left out, which can move the gradients at and beside Au. In our tests it moved some heavy elements' by next to nothing, and Bi's in Bi₂Se₃ by over half."], "values": {"sites": {"Au": {"isomer_shift_mm_per_s": null, "quadrupole_splitting_mm_per_s": -1.67, "Vzz_1e21_V_per_m2": -14.4, "asymmetry": 0.76, "Vzz_axis": "along c"}}}, "structure": {"cell": {"a": 2.838, "b": 4.083, "c": 16.587}, "sites": [["Cu", "4i", 0, 0, 0.2656], ["Cu", "4j", 0.5, 0, 0.1392], ["Au", "2a", 0, 0, 0], ["Ga", "4j", 0.5, 0, 0.394]], "relaxed_in": "r²SCAN", "starting_structure": "a calculated one from the Alexandria database"}, "ground_state": {"method": "r²SCAN", "program": "dft", "energy_above_hull_meV_per_atom": 40, "magnetic_order": "none"}, "notes_on_the_results": {"notes": ["The parameters are for atoms at rest. Velocities are for the γ ray of 77.3 keV. The splitting has the sign of eQVzz, for the ground level's tabulated quadrupole moment Q of +547 mb (Stone, IAEA, INDC(NDS)-0833, 2021).", "At Au the isomer shift comes out as +2.14 mm/s.", "By Löwdin's projections in the DFT code, Au's d orbitals hold 9.65 electrons, and dxy + dx²−y² − (dxz + dyz)/2 − dz² is +0.04, with z along the axis of Vzz. These counts move charge from anions to cations, so they compare only between sites with like neighbours, and to about 0.03 electron. A positive imbalance makes Vzz more positive, but uneven p orbitals, which aren't counted, often outweigh it.", "The isomer shift is against a source in Pt, from the density at the nucleus by a straight line that is fitted to the measured shifts of 12 sites. It misses those by nearly a fifth of their range, so the shift isn't given as a value."]}, "run_times": {"this_property": ["r²SCAN single point with electric field gradients (7 atoms, 4,480 k-points): 2.2 min on 4 vCPUs (Intel Xeon).", "r²SCAN single point with electric field gradients on a coarser k-mesh as a check (7 atoms, 2,160 k-points): 39 s on 4 vCPUs (Intel Xeon).", "r²SCAN single point (7 atoms, 960 k-points): 35 s on 4 vCPUs (AMD EPYC).", "Together these used 14 vCPU-minutes."]}}